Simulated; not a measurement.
{"material": "amorphous Zr₇₀Y₃₀", "family": "amorphous metals", "design": {"base": "Zr", "second": "Y", "second_percent": 30, "third": null, "third_percent": 0, "fourth": null, "fourth_percent": 0}, "nominal_atomic_percent": {"Y": 30.0, "Zr": 70.0}, "method": "One cell of this glass, which learned potentials quenched from the melt and DFT then relaxed. One cell's values scatter about the glass's. So fast a quench leaves more disorder than a real glass has, and the composition may really crystallise or unmix. VASP then calculated the cells in r²SCAN at one k-point, without spin. A cell counts as relaxed if no force is over 0.15 eV/Å. For the moduli, our DFT code relaxed the atoms of this cell further, to a tolerance of 0.01 eV/Å, in r²SCAN at one k-point, at VASP's volume and with spin treated as in VASP. Atoms moved by up to 0.77 Å, so the moduli are of a slightly different structure from the other values'. Our DFT code then relaxed the atoms again under each of six strains, at ±1%. A cell gives no moduli if an atom then moves by over 0.15 Å. One k-point is coarse for a metal, so a finer mesh could move the moduli either way. The moduli are Voigt's averages, an upper bound. Neighbours are counted within the mean of their solid-angle shells, and their means are over the atoms. The mean bond length averages each kind of bond's median. The formation energy is from the elements' crystals and molecules, whose runs had their own cutoff and k-meshes, with no correction.", "check_against_measurements": {"summary": "Against measurements on amorphous metals, this method's mean error, and its root-mean-square error in a change, were: density 3% high and 9% (31 cases); Young's modulus 9% low and 17% (58 cases, and 2 with no value). Over amorphous materials of all sorts, they were 1% high and 2% for 50 bond lengths, and 1% high and 13% for 53 coordination numbers. No formation energy or thermal conductivity was compared. Magnetisations were compared almost only for alloys rich in Fe, Co and Ni. The spins start parallel, so a dilute alloy can keep a moment here and really be no ferromagnet, as Co₄₅Y₅₅ did, with 0.12 T. Moduli for which DFT relaxed the atoms under strain, as here, weren't compared with measurements. In those that were, a learned potential proposed how the atoms shift, which relaxes them less fully, and so gives stiffer values. So this record's method is probably further below measured moduli, on average, than that comparison shows.", "properties": {"density": {"bar": "missed, with an error in a change of 9%, against a bar of 5.5% and 80% for predicting no change", "least_change_taken_as_resolved": "10%"}, "Young's modulus": {"bar": "unchecked", "least_change_taken_as_resolved": "22%"}}}, "atoms_in_the_cell": {"Y": 30, "Zr": 70}, "density_g_per_cm3": 5.794, "youngs_modulus_gpa": 48.459, "mean_coordination": 12.12, "mean_bond_length_angstrom": 3.311, "formation_energy_ev_per_atom": 0.165, "bulk_modulus_gpa": 63.624, "shear_modulus_gpa": 17.646, "failures": [], "structure_from_the_learned_potential": {"cubic_cell_side_angstrom": 13.772, "positions_angstrom": {"Y": [[10.227, 10.215, 10.316], [1.245, 13.46, 6.837], [2.294, 1.018, 3.658], [5.941, 0.433, 3.8], [2.418, 8.013, 9.15], [1.534, 5.606, 6.727], [8.958, 2.34, 8.522], [1.082, 11.455, 3.771], [3.745, 12.815, 1.366], [8.317, 8.284, 12.813], [7.422, 4.876, 0.871], [9.459, 7.857, 2.356], [3.607, 2.398, 6.225], [0.712, 8.069, 12.297], [13.478, 0.536, 10.314], [11.632, 12.553, 5.333], [10.597, 5.048, 13.629], [3.488, 0.672, 9.403], [4.706, 5.758, 6.13], [2.217, 2.524, 0.747], [11.475, 9.423, 13.644], [5.089, 3.015, 11.59], [8.354, 5.048, 10.561], [8.504, 2.042, 12.567], [0.967, 9.98, 6.853], [11.655, 1.142, 7.45], [11.613, 3.279, 10.832], [12.241, 8.958, 4.083], [11.552, 6.873, 11.119], [10.689, 12.938, 13.416]], "Zr": [[10.623, 2.037, 1.274], [0.399, 5.406, 9.844], [4.94, 12.871, 11.957], [12.724, 5.527, 4.565], [8.038, 2.444, 2.795], [10.25, 13.696, 10.377], [1.712, 6.37, 1.382], [5.526, 1.917, 0.776], [12.821, 7.261, 7.073], [6.387, 8.075, 1.693], [9.165, 12.433, 7.906], [13.679, 2.608, 5.191], [0.858, 2.739, 8.122], [13.183, 1.563, 13.343], [10.803, 2.073, 4.238], [8.622, 10.74, 1.137], [2.893, 5.684, 11.78], [0.07, 4.749, 13.034], [4.78, 9.241, 10.918], [1.621, 2.876, 11.365], [2.011, 4.458, 3.695], [13.326, 11.393, 11.843], [3.526, 9.585, 2.31], [6.022, 0.221, 7.311], [9.261, 13.328, 2.883], [8.41, 9.312, 7.274], [9.821, 4.339, 6.064], [3.171, 3.975, 9.132], [9.932, 7.207, 5.433], [12.952, 0.567, 2.705], [1.94, 13.594, 12.344], [6.964, 3.105, 5.669], [6.26, 11.004, 3.096], [2.587, 10.711, 12.995], [11.594, 11.5, 2.352], [3.969, 11.383, 7.903], [5.984, 3.339, 8.47], [9.165, 10.576, 4.448], [10.203, 6.759, 8.392], [10.232, 4.797, 2.963], [4.265, 4.931, 0.619], [12.607, 6.722, 1.605], [11.311, 9.694, 7.176], [7.541, 6.088, 7.284], [7.179, 13.305, 0.497], [3.913, 9.393, 5.302], [8.595, 0.439, 5.621], [7.922, 11.707, 11.938], [5.137, 6.218, 9.444], [12.507, 11.923, 8.791], [12.251, 4.327, 7.676], [5.908, 6.345, 12.249], [6.655, 11.219, 9.352], [4.246, 6.701, 3.221], [7.33, 5.622, 4.017], [3.913, 12.428, 5.159], [6.819, 8.379, 4.772], [0.368, 12.427, 0.772], [13.071, 3.612, 2.128], [6.662, 11.48, 6.046], [7.08, 0.367, 10.182], [5.411, 8.729, 7.865], [1.795, 11.295, 10.001], [5.703, 10.457, 13.679], [3.851, 7.921, 13.68], [7.588, 8.044, 9.839], [13.225, 9.195, 9.526], [1.439, 7.719, 4.162], [4.969, 3.488, 3.214], [0.516, 9.308, 1.477]]}}, "structure_relaxed_by_dft": {"cubic_cell_side_angstrom": 13.741, "positions_angstrom": {"Y": [[10.335, 10.363, 10.41], [1.162, 13.467, 6.772], [2.246, 1.007, 3.867], [6.064, 0.278, 3.538], [2.652, 8.105, 9.552], [1.719, 6.064, 6.934], [9.086, 2.115, 8.581], [1.137, 11.394, 3.904], [3.606, 12.731, 1.493], [8.097, 8.046, 12.633], [7.028, 4.833, 0.781], [9.396, 7.877, 2.445], [3.916, 2.355, 6.207], [0.426, 7.778, 12.544], [0.072, 1.192, 10.059], [11.463, 12.497, 5.452], [10.404, 5.25, 13.71], [3.381, 0.648, 9.236], [4.751, 5.692, 5.957], [1.861, 2.13, 1.009], [11.243, 9.297, 13.627], [5.392, 2.716, 11.116], [8.301, 5.081, 10.479], [8.629, 2.262, 12.646], [0.969, 9.815, 6.967], [11.82, 1.242, 7.445], [11.462, 3.326, 10.863], [12.184, 9.006, 4.286], [11.519, 6.812, 10.949], [10.401, 12.862, 13.383]], "Zr": [[10.796, 2.198, 1.215], [0.445, 5.059, 9.943], [4.899, 12.933, 11.773], [12.95, 5.67, 4.673], [8.007, 2.357, 2.41], [10.723, 0.007, 10.435], [1.6, 6.319, 1.521], [5.231, 1.831, 0.484], [12.728, 7.35, 7.3], [6.335, 8.098, 1.515], [8.922, 12.4, 8.168], [13.283, 2.709, 5.047], [1.024, 3.056, 7.563], [13.003, 1.253, 13.104], [10.517, 1.917, 4.214], [8.509, 10.755, 1.185], [2.685, 5.658, 11.641], [0.015, 4.49, 13.071], [5.194, 9.074, 11.15], [2.134, 2.804, 11.631], [2.07, 4.378, 3.955], [13.311, 11.417, 11.999], [3.432, 9.476, 2.233], [6.175, 0.25, 7.714], [9.295, 13.327, 2.822], [8.464, 9.394, 6.907], [9.692, 4.129, 6.164], [3.308, 4.012, 9.062], [10.058, 7.02, 5.485], [12.889, 0.555, 2.793], [1.917, 13.411, 12.32], [6.997, 3.095, 5.233], [6.063, 10.84, 3.103], [2.437, 10.36, 12.825], [11.509, 11.454, 2.321], [3.774, 11.34, 7.715], [6.417, 3.511, 8.092], [9.067, 10.711, 4.313], [10.002, 6.872, 8.395], [10.321, 4.786, 3.192], [3.835, 4.634, 0.466], [12.503, 6.749, 1.703], [11.353, 9.736, 7.485], [7.547, 6.227, 6.89], [7.108, 13.394, 0.309], [3.83, 9.445, 5.273], [8.453, 0.386, 5.728], [7.68, 11.33, 11.884], [5.446, 6.26, 9.121], [12.907, 12.048, 9.116], [12.15, 4.529, 7.655], [5.596, 5.874, 11.934], [6.26, 11.316, 9.305], [4.269, 6.601, 3.015], [7.364, 5.695, 3.801], [3.884, 12.61, 5.206], [6.725, 8.296, 4.625], [0.405, 12.425, 0.91], [13.159, 3.803, 2.252], [6.449, 11.512, 6.12], [7.534, 0.245, 10.499], [5.385, 8.727, 7.724], [2.167, 11.378, 10.103], [5.477, 10.688, 0.118], [3.82, 7.679, 13.562], [7.712, 8.51, 9.591], [13.422, 9.299, 9.761], [1.586, 7.786, 4.157], [4.764, 3.227, 3.009], [0.413, 9.324, 1.539]]}}, "run_times": ["tight r²SCAN relaxation in our DFT code, 6 runs (100 atoms): 61 to 92 s each on 16 vCPUs (AMD EPYC).", "r²SCAN relaxations in our DFT code at a strain of each sign, 23 runs (100 atoms): 59 to 522 s each on 16 vCPUs (AMD EPYC, Intel Xeon)."]}